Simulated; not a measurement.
{"formula": "NaLaMgTeO6", "space_group": "P2_1/m", "property": "effective masses", "method": {"name": "r²SCAN without spin–orbit coupling or phonons, as the bare bands' conductivity masses, averaged over each edge's carriers at 300 K", "program": "The DFT code and BoltzTraP2 26.3.1", "known_error": "In our tests against HSE06 with spin–orbit coupling, r²SCAN's mean masses were 8% off for the electrons of 12 semiconductors and 13% off for the holes of nine, which were mostly too light."}, "notes": ["A carrier's mass is the harmonic mean over directions.", "The distance to the next band is the least at one k-point, among the states within 0.1 eV of the edge.", "Coordinates of k are in the reciprocal axes of the conventional cell.", "The remaining notes are on the crystal's structure and ground state.", "The gap in r²SCAN is typically 20 to 30% too narrow, by our tests."], "structure": {"cell": {"a": 5.569, "b": 5.542, "c": 7.86, "beta": 90.29}, "sites": [["Na", "2e", 0.2364, 0.25, 0.4993], ["La", "2e", 0.2451, 0.25, 0.0012], ["Mg", "2e", 0.7484, 0.25, 0.2682], ["Te", "2e", 0.7445, 0.25, 0.7434], ["O", "2e", 0.6695, 0.25, 0.5132], ["O", "2e", 0.8069, 0.25, 0.9931], ["O", "4f", 0.0162, 0.5051, 0.2662], ["O", "4f", 0.4951, 0.509, 0.2008]], "relaxed_in": "r²SCAN", "starting_structure": "a calculated one from the Materials Project"}, "values": {"electron_mass_mₑ": 0.55, "electron_masses_by_direction_mₑ": {"along b": 0.48, "at 7° from [101]": 0.58, "at 26° from [10−1]": 0.6}, "electron_density_of_states_mass_mₑ": 0.54, "effective_density_of_conduction_states_at_300_K_per_cm3": 9.9e+18, "conduction_bottom_at": "Γ", "distance_to_the_next_conduction_band_eV": 1.27, "hole_mass_mₑ": 2.5, "hole_masses_by_direction_mₑ": {"along b": 1.7, "at 3° from a": 2.6, "at 3° from the normal to the ab plane": 3.9}, "hole_density_of_states_mass_mₑ": 6.0, "effective_density_of_valence_states_at_300_K_per_cm3": 3.6e+20, "valence_top_at": "zone-boundary point k = (0, 0, 0.5)", "distance_to_the_next_valence_band_eV": 0.0}, "ground_state": {"method": "r²SCAN", "program": "dft", "energy_above_hull_meV_per_atom": 0, "magnetic_order": "none"}, "run_times": {"this_property": ["r²SCAN single point with band energies, 6 runs (20 atoms, 36 k-points): from 13 s (bands at 67 k-points) to 23 s (bands at 320 k-points) on 16 vCPUs (AMD EPYC), summing to 1.8 min.", "r²SCAN single point with band energies (20 atoms, 36 k-points, bands at 1 k-point): 12 s on 4 vCPUs (AMD EPYC).", "BoltzTraP2, band interpolation and Boltzmann transport (20 atoms, 7 bands, 718 irreducible k-points): 31 s on 4 vCPUs (AMD EPYC).", "Together these used 31 vCPU-minutes."]}}